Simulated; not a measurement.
{"formula": "Cs5BiO4F2", "space_group": "Amm2", "property": "refractive index and optical absorption", "method": {"name": "r²SCAN+rVV10 by independent particles, moved to HSE06's gap, without excitons, local fields, phonons or spin–orbit coupling", "program": "dft", "known_error": "In our tests on 54 crystals with direct gaps over 1.2 eV, it missed the refractive index measured below the gap by 3% on average, while Abbe numbers were about a quarter too high, and absorption near the edge was often only half the measured."}, "notes": ["If p, d or f levels of Bi form a band edge, spin–orbit coupling mixes them, which can brighten a weak or forbidden transition, though not one that parity forbids, and can shrink the spread between polarisations.", "The onsets share the error of HSE06's gap. In our tests on 150 semiconductors to which it gave 1 to 4 eV, HSE06 missed the measured gap by 0.3 eV on average, and was up to about 1 eV too narrow in ionic ones.", "The remaining notes are on the crystal's structure and ground state.", "The gap in r²SCAN+rVV10 is typically 20 to 30% too narrow, by our tests."], "values": {"refractive_index_at_long_wavelengths": 1.7, "electronic_permittivity": 2.88, "refractive_index_at_589_nm": 1.74, "refractive_index_at_589_nm_by_polarisation": {"along a": 1.74, "along b": 1.73, "along c": 1.74}, "birefringence_at_long_wavelengths": 0.007, "birefringence_at_589_nm": 0.009, "abbe_number": 23, "onset_of_direct_absorption_at_1_per_μm_eV": 3.91, "onset_above_band_gap_eV": 0.19, "onset_of_direct_absorption_at_10_per_μm_eV": 4.16, "direct_absorption_at_589_nm_per_μm": 0, "efficiency_of_an_ideal_solar_cell_0.5_μm_thick_by_direct_absorption_percent": 0.2}, "structure": {"cell": {"a": 8.463, "b": 10.796, "c": 6.988}, "sites": [["Cs", "2a", 0, 0, 0], ["Cs", "8f", 0.2594, 0.1801, 0.4988], ["Bi", "2b", 0.5, 0, 0.004], ["O", "4c", 0.3084, 0, 0.1726], ["O", "4e", 0.5, 0.1489, 0.8321], ["F", "4d", 0, 0.2223, 0.7601]], "relaxed_in": "r²SCAN+rVV10", "starting_structure": "a calculated one from the Alexandria database"}, "ground_state": {"method": "r²SCAN+rVV10", "program": "dft", "energy_above_hull_meV_per_atom": 39, "magnetic_order": "none"}, "notes_on_the_results": {"notes": ["Every transition is moved up by 1.18 eV, which makes the least direct gap 3.73 eV, as in HSE06. That is also its band gap.", "The transition across r²SCAN+rVV10's least direct gap, at Γ, is weak: its Kane energy 2|p|²/m is 0.10 eV, as a mean over polarisations (0.31 along a, 0.00 along b and 0.00 along c). The first transition at that point whose mean Kane energy is 1 eV or more lies 0.40 eV higher.", "Some polarisation reaches 1 per μm at 3.79 eV, and at 4.08 eV all of them do, a spread of 0.29 eV. By axis, it is first reached at 3.79 eV along a, 3.93 eV along b and 4.08 eV along c.", "Up to 11 eV, the mean ε₂, smoothed by 0.1 eV, has peaks of 3.5 at 4.5 eV, 3.1 at 6.6 eV and 2.3 at 10.0 eV."]}, "run_times": {"this_property": ["HSE06 single point with band energies (12 atoms, 45 k-points, bands at 6 k-points): 18 s on 16 vCPUs (Intel Xeon).", "r²SCAN+rVV10 single point with independent-particle optics (12 atoms, 60 k-points, 30-point k-mesh for the optics, 107 bands, k·p interpolation between the k-points): 77 s on 4 vCPUs (Intel Xeon).", "r²SCAN+rVV10 single point with independent-particle optics (12 atoms, 60 k-points, 1 k-point for the optics, 26 empty bands): 66 s on 4 vCPUs (Intel Xeon).", "Together these used 14 vCPU-minutes."]}}